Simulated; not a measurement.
{"material": "amorphous SiO₂/largely crystalline HfO₂ with an oxide layer of 50% B and 50% La", "family": "dipole layers between amorphous silica and largely crystalline hafnia", "design": {"dopant": "B", "codopant": "La", "share": 50}, "added_cations_1e14_per_cm2": {"B": 3.63, "La": 3.63}, "method": "Learned potentials made this structure. NEP89 quenched the two films, and PET-MAD relaxed them, and then, with every mass set to 25 u, melted the middle of the stack at 5000 K, held it at 3200 K for 4.5 ps, cooled it to 1400 K in 9 ps and then to 100 K, and relaxed it. r²SCAN at 500 eV (PAW, Γ point, dipole correction) then relaxed it for up to 12 steps, towards 0.12 eV/Å. Atoms tagged 0 stayed where the potentials put them, and those tagged 2 moved as one body. The undoped stacks' and crystalline oxides' values were calculated beforehand in the DFT code, with the same PAW files. A threshold shift is the vacuum step of a blank, which is the same stack with a layer of HfO₂, less this stack's.", "check_against_measurements": "This method missed its check: for six elements, differences between mean shifts were 0.32 V off, where 0.25 was allowed and predicting no change gives 0.44. That supports a large change's direction, and not its size. The other quantities are unchecked.", "limits": "There is no silicon channel, gate metal or fixed charge, and the layer was put at the interface by hand. The potentials have no explicit long-range electrostatics. PET-MAD's energies favour large dipoles more than r²SCAN's do, so it probably exaggerates differences between layers. The slab's free faces can set its gap. The melt's height is fixed by an assumed volume for each oxide, which the added thickness mostly repeats.", "note": "This is one small glass. Its step scatters from glass to glass by 0.6 to 1.2 V, depending on the layer, so only the mean of many is a prediction. A state's shares are as the DFT code divides it among the atoms, and another division would give other shares.", "zero_of_the_shifts": "The blank only adds HfO₂ to HfO₂, which should shift nothing, yet its vacuum step lies 0.26 ± 0.05 V from that of the stack with no layer, for an unknown cause. So the zero of these shifts is unsure by about that much, and those from the blank were mostly more negative than the measured ones.", "threshold_shift_of_all_cells_V": {"mean": -0.439, "standard_error": 0.071, "cells": 127, "mean_from_the_stack_with_no_layer": -0.179}, "left_out_of_the_mean_because": "the gap was under 0.2 eV", "r2SCAN": {"vacuum_step_hafnia_less_silica_eV": -4.707, "slab_gap_eV": 0.01, "highest_filled_state_shares": {"Si": 0.05, "O": 0.95, "Hf": 0.0, "B": 0.0, "La": 0.0}, "lowest_empty_state_shares": {"Si": 0.0, "O": 0.38, "Hf": 0.61, "B": 0.0, "La": 0.01}, "threshold_shift_V": 2.912, "largest_force_left_eV_per_angstrom": 0.085, "dopants": {"B": {"effective_coordination_number": 3.18, "oxygen_bond_angstrom": 1.4, "share_of_its_oxygens_on_Si": 0.08, "share_of_its_oxygens_on_Hf": 0.69}, "La": {"effective_coordination_number": 4.25, "oxygen_bond_angstrom": 2.358, "share_of_its_oxygens_on_Si": 0.44, "share_of_its_oxygens_on_Hf": 0.38}}, "Si_O_Si_bridges": 43, "oxygens_on_one_Si": 10, "O_O_bonds": 0}, "structure_from_the_learned_potentials": {"cell_angstrom": [10.5, 10.5, 29.0], "elements": "Si O O Si O O Si O O O O O O O O O O O Si Si O Si O O O O Si Si O O Si O O Si Si O Si O Si Si O O O O Si Si O O O O O O O Si Si O O O Si Si Si O O Si O O O Si O O O Si O O O O Hf O O O O Hf O O O O Hf O O O O O O Hf O Hf O O Hf O O O O Hf Hf Hf Hf Hf O Hf Hf Hf Hf O Hf Hf Hf O Hf O O O O Hf O Hf O O O O O O O O O O Hf O O Hf O Hf O O O O O B B B La La O O La O O B La O O O O O", "tags": "00100110100011011001000010011011101100100111100001101101110010010111010111121121111211222212122221221222112121112122112211122111221212221122211211111111111111111111", "positions_angstrom": [[9.808, 4.388, 5.939], [6.827, 3.411, 7.733], [0.442, 4.764, 12.519], [0.954, 9.727, 6.387], [6.502, 7.398, 5.391], [6.552, 4.319, 13.994], [3.022, 4.446, 9.046], [2.878, 5.903, 8.295], [8.669, 7.794, 9.688], [0.759, 0.532, 5.401], [5.803, 4.938, 5.943], [9.678, 7.114, 7.394], [9.354, 6.861, 11.996], [4.881, 0.703, 10.633], [9.866, 4.404, 7.554], [3.081, 8.35, 9.201], [8.505, 4.308, 11.642], [4.779, 7.23, 7.228], [6.358, 0.833, 6.375], [8.644, 0.222, 11.079], [8.28, 4.0, 5.545], [10.03, 7.358, 5.831], [0.396, 3.266, 5.446], [7.738, 0.859, 7.273], [4.894, 6.634, 9.828], [0.888, 8.255, 5.705], [6.811, 3.658, 6.136], [9.724, 8.021, 10.906], [2.91, 0.88, 9.089], [4.859, 0.7, 7.091], [0.005, 4.212, 8.976], [3.2, 7.295, 11.672], [3.897, 3.862, 13.807], [3.263, 0.778, 7.525], [4.82, 0.187, 16.527], [5.177, 5.455, 12.234], [3.914, 7.117, 8.571], [10.159, 9.804, 7.409], [6.118, 1.481, 11.221], [6.037, 6.415, 6.586], [4.265, 3.652, 8.552], [3.143, 4.815, 10.69], [2.702, 1.886, 11.575], [1.536, 3.76, 8.991], [4.1, 6.03, 11.109], [0.844, 1.93, 6.251], [7.196, 6.24, 7.744], [6.655, 10.052, 5.394], [10.175, 5.834, 5.265], [9.182, 1.676, 11.663], [0.814, 8.036, 10.585], [2.39, 1.992, 6.814], [9.408, 9.44, 11.657], [3.262, 0.74, 10.633], [7.415, 8.677, 5.788], [7.117, 0.246, 11.635], [10.243, 5.456, 10.009], [2.63, 9.854, 11.255], [9.21, 0.554, 7.92], [8.287, 7.394, 8.163], [8.509, 2.944, 10.771], [6.299, 2.237, 5.53], [8.869, 8.301, 5.143], [2.402, 8.368, 10.685], [10.222, 1.77, 7.451], [5.657, 2.501, 12.41], [7.055, 2.454, 10.314], [5.286, 3.958, 13.009], [7.6, 8.695, 7.43], [8.921, 0.301, 9.499], [2.43, 9.941, 7.055], [9.801, 5.354, 11.59], [5.508, 4.69, 16.403], [4.236, 6.8, 16.247], [7.639, 5.718, 18.021], [6.303, 8.966, 23.845], [6.21, 4.163, 18.539], [2.924, 7.649, 18.818], [2.805, 8.969, 23.847], [10.006, 0.136, 20.106], [9.653, 5.44, 20.03], [9.858, 9.325, 18.565], [5.386, 1.411, 15.656], [4.549, 6.564, 21.843], [7.749, 6.679, 15.81], [8.178, 8.251, 18.191], [4.548, 2.566, 23.419], [9.801, 6.528, 23.804], [1.051, 9.288, 22.034], [2.801, 3.714, 23.857], [1.2, 2.244, 14.911], [6.299, 1.273, 23.79], [6.092, 7.978, 19.59], [2.802, 10.403, 22.314], [1.044, 1.318, 21.834], [6.303, 10.404, 22.317], [4.547, 1.313, 21.833], [6.297, 5.465, 20.178], [9.803, 10.408, 22.32], [9.803, 8.971, 23.852], [9.756, 7.998, 20.13], [4.552, 9.286, 22.028], [8.052, 1.317, 21.838], [4.553, 7.82, 23.424], [1.241, 1.369, 19.671], [8.059, 1.643, 19.696], [1.049, 2.566, 23.424], [2.774, 4.119, 18.746], [6.296, 3.715, 23.847], [0.761, 6.634, 19.754], [8.017, 6.829, 19.72], [10.043, 3.698, 17.927], [8.054, 7.82, 23.424], [3.0, 4.92, 16.69], [6.3, 5.154, 22.323], [2.8, 5.155, 22.329], [4.481, 6.856, 19.84], [1.439, 2.74, 18.036], [1.052, 7.822, 23.429], [9.799, 1.275, 23.794], [0.476, 7.702, 17.965], [2.856, 0.195, 20.129], [8.217, 0.264, 18.181], [9.801, 5.158, 22.33], [8.055, 6.566, 21.842], [2.242, 7.053, 17.08], [1.124, 10.4, 17.793], [6.415, 0.147, 20.159], [8.052, 4.04, 22.037], [8.056, 9.289, 22.032], [2.713, 5.529, 20.244], [2.802, 6.527, 23.8], [4.528, 5.537, 18.348], [2.797, 1.273, 23.785], [1.051, 4.041, 22.042], [6.305, 6.524, 23.794], [6.584, 9.53, 18.377], [7.853, 3.054, 18.009], [4.547, 4.037, 22.032], [8.05, 2.568, 23.424], [9.799, 3.717, 23.856], [4.526, 1.531, 19.788], [4.442, 2.997, 18.223], [1.047, 6.569, 21.846], [9.868, 2.281, 16.516], [9.879, 2.608, 19.629], [5.013, 0.429, 18.14], [8.214, 5.805, 16.712], [4.381, 5.481, 16.803], [2.055, 9.992, 16.835], [3.339, 2.785, 15.637], [5.956, 6.502, 14.649], [5.696, 9.325, 16.472], [9.151, 4.854, 16.436], [7.578, 2.768, 15.438], [3.152, 0.304, 16.446], [6.294, 2.701, 19.973], [10.37, 2.226, 15.226], [0.885, 2.611, 12.495], [9.667, 3.017, 9.687], [1.069, 5.292, 18.195], [9.43, 2.22, 14.242], [2.798, 2.707, 20.176], [2.03, 8.792, 16.183]]}, "structure_after_r2SCAN": {"cell_angstrom": [10.5, 10.5, 29.0], "elements": "Si O O Si O O Si O O O O O O O O O O O Si Si O Si O O O O Si Si O O Si O O Si Si O Si O Si Si O O O O Si Si O O O O O O O Si Si O O O Si Si Si O O Si O O O Si O O O Si O O O O Hf O O O O Hf O O O O Hf O O O O O O Hf O Hf O O Hf O O O O Hf Hf Hf Hf Hf O Hf Hf Hf Hf O Hf Hf Hf O Hf O O O O Hf O Hf O O O O O O O O O O Hf O O Hf O Hf O O O O O B B B La La O O La O O B La O O O O O", "tags": "00100110100011011001000010011011101100100111100001101101110010010111010111121121111211222212122221221222112121112122112211122111221212221122211211111111111111111111", "positions_angstrom": [[9.808, 4.388, 5.939], [6.827, 3.411, 7.733], [0.455, 4.779, 12.556], [0.954, 9.727, 6.387], [6.502, 7.398, 5.391], [6.521, 4.439, 14.101], [3.039, 4.433, 9.031], [2.878, 5.903, 8.295], [8.648, 7.79, 9.7], [0.759, 0.532, 5.401], [5.803, 4.938, 5.943], [9.678, 7.114, 7.394], [9.43, 6.894, 12.003], [4.848, 0.805, 10.707], [9.866, 4.404, 7.554], [3.08, 8.362, 9.194], [8.535, 4.355, 11.653], [4.779, 7.23, 7.228], [6.358, 0.833, 6.375], [8.601, 0.262, 11.078], [8.28, 4.0, 5.545], [10.03, 7.358, 5.831], [0.396, 3.266, 5.446], [7.738, 0.859, 7.273], [4.871, 6.661, 9.868], [0.888, 8.255, 5.705], [6.811, 3.658, 6.136], [9.706, 8.066, 10.898], [2.905, 0.868, 9.096], [4.859, 0.7, 7.091], [0.026, 4.224, 8.966], [3.111, 7.305, 11.664], [3.939, 3.864, 13.968], [3.263, 0.778, 7.525], [4.868, 0.28, 16.797], [5.088, 5.519, 12.325], [3.914, 7.117, 8.571], [10.159, 9.804, 7.409], [6.101, 1.585, 11.241], [6.037, 6.415, 6.586], [4.265, 3.652, 8.552], [3.132, 4.816, 10.701], [2.638, 1.91, 11.593], [1.543, 3.758, 8.984], [4.044, 6.053, 11.122], [0.844, 1.93, 6.251], [7.196, 6.24, 7.744], [6.655, 10.052, 5.394], [10.175, 5.834, 5.265], [9.146, 1.709, 11.687], [0.784, 8.156, 10.554], [2.39, 1.992, 6.814], [9.316, 9.457, 11.68], [3.235, 0.78, 10.641], [7.415, 8.677, 5.788], [7.077, 0.322, 11.649], [10.291, 5.472, 10.014], [2.662, 9.876, 11.278], [9.21, 0.554, 7.92], [8.287, 7.394, 8.163], [8.508, 2.996, 10.77], [6.299, 2.237, 5.53], [8.869, 8.301, 5.143], [2.385, 8.411, 10.66], [10.222, 1.77, 7.451], [5.689, 2.609, 12.463], [7.047, 2.528, 10.328], [5.273, 4.043, 13.084], [7.6, 8.695, 7.43], [8.922, 0.322, 9.511], [2.43, 9.941, 7.055], [9.85, 5.384, 11.584], [5.579, 4.686, 16.655], [4.277, 6.792, 16.434], [7.666, 5.778, 18.263], [6.364, 9.04, 24.101], [6.264, 4.216, 18.783], [2.971, 7.642, 19.017], [2.866, 9.043, 24.102], [10.06, 0.196, 20.386], [9.711, 5.504, 20.315], [9.92, 9.347, 18.839], [5.419, 1.511, 15.924], [4.611, 6.638, 22.098], [7.714, 6.715, 16.038], [8.23, 8.296, 18.462], [4.609, 2.64, 23.674], [9.862, 6.601, 24.059], [1.113, 9.362, 22.289], [2.862, 3.788, 24.112], [1.195, 2.28, 14.996], [6.36, 1.347, 24.045], [6.135, 8.037, 19.857], [2.863, 10.477, 22.569], [1.105, 1.392, 22.089], [6.365, 10.478, 22.572], [4.608, 1.387, 22.089], [6.353, 5.509, 20.442], [9.864, 10.482, 22.575], [9.864, 9.045, 24.107], [9.805, 8.046, 20.402], [4.614, 9.36, 22.283], [8.113, 1.391, 22.093], [4.614, 7.894, 23.679], [1.291, 1.407, 19.891], [8.12, 1.702, 19.926], [1.11, 2.64, 23.679], [2.813, 4.161, 18.982], [6.357, 3.788, 24.102], [0.853, 6.706, 19.968], [8.086, 6.865, 19.964], [10.094, 3.734, 18.121], [8.115, 7.894, 23.68], [3.075, 4.914, 16.945], [6.361, 5.228, 22.578], [2.861, 5.229, 22.585], [4.516, 6.911, 20.062], [1.497, 2.765, 18.264], [1.113, 7.896, 23.684], [9.861, 1.349, 24.05], [0.5, 7.743, 18.196], [2.926, 0.25, 20.403], [8.271, 0.303, 18.454], [9.863, 5.231, 22.586], [8.116, 6.64, 22.097], [2.256, 7.076, 17.259], [1.195, 10.463, 18.098], [6.47, 0.204, 20.424], [8.113, 4.114, 22.292], [8.117, 9.363, 22.287], [2.778, 5.558, 20.503], [2.863, 6.601, 24.055], [4.606, 5.594, 18.574], [2.859, 1.346, 24.04], [1.112, 4.115, 22.297], [6.366, 6.598, 24.05], [6.637, 9.569, 18.633], [7.917, 3.101, 18.271], [4.608, 4.111, 22.287], [8.111, 2.642, 23.679], [9.86, 3.791, 24.111], [4.587, 1.606, 20.041], [4.5, 3.053, 18.521], [1.109, 6.642, 22.101], [9.917, 2.396, 16.65], [9.951, 2.653, 19.846], [5.093, 0.51, 18.407], [8.22, 5.874, 16.946], [4.45, 5.495, 17.024], [2.119, 10.063, 17.128], [3.313, 2.832, 15.782], [5.953, 6.612, 14.784], [5.738, 9.414, 16.736], [9.172, 4.936, 16.679], [7.577, 2.941, 15.573], [3.201, 0.399, 16.742], [6.357, 2.762, 20.244], [10.376, 2.283, 15.343], [0.828, 2.616, 12.508], [9.695, 3.041, 9.723], [1.085, 5.305, 18.432], [9.393, 2.252, 14.398], [2.829, 2.755, 20.425], [2.1, 8.875, 16.477]]}, "run_times": ["melt and quench of 2 cells with the learned potential PET-MAD, 64 runs (164 atoms): 2,577 to 6,967 s each on 4 vCPUs (AMD EPYC, Intel Xeon).", "r²SCAN relaxation, 128 runs (164 atoms): 108 to 1,309 s each on 16 vCPUs (AMD EPYC, Intel Xeon).", "HSE06 single point, 4 runs (164 atoms): 462 to 639 s each on 16 vCPUs (AMD EPYC)."]}